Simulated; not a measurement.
{"series": "Films of ScAl (CsCl type) with diffuse faces", "what_changes": "the face and the current's direction", "about": "These values are gathered from the members' own records, and the series may have further members that aren't given here. A pair of members is compared in the methods that have both. The methods disagree on it if two put it in opposite orders, each by more than any stated margin, and it's otherwise too close to tell if one is within that margin. Signs are counted likewise. A percentage is null where the mean size is within the margin. Agreement between methods doesn't show that they're right.", "quantities": [{"quantity": "the resistivity at 10 nm and 295 K, in µΩ cm", "methods_and_checks": ["Plane-wave PAW DFT, on perfect crystals, each at its functional's own 0 K lattice. Each film or square line is a flawless single crystal at 295 K, with the bulk's bands, and with walls that are assumed to scatter every electron diffusely. Grain boundaries, liners, surface states and confinement are left out, so the narrowest widths only show that model's limit. It's solved in the relaxation-time approximation, in which each state takes the transport time of the nearest patch of the Fermi surface in the bulk's full Boltzmann solution for scattering by phonons. A mean is over 192 evenly spread orientations, as for long grains in series. This model passed its lab check on elemental metals' films. With diffuse faces the main method differed from 16 measured rises in resistivity of thin single-crystal films, of 6 elemental metals and nearly all from one laboratory, by 39% on average (12 too low), where our limit for passing is 50%, and gave about half of the one magnet's. It differed from 12 less certain values by a factor of 1.5 on average. An earlier study of this model missed a stricter limit on more films. Lines are unchecked. No compound has a firm check. The indices count a conventional cell whose a, b and c are 3.37, 3.37 and 3.37 Å."], "members": [{"member": "(001), with the current along [100]", "r²SCAN": 23.0, "PBEsol": 23.8, "RPBE": 25.3}, {"member": "(001), with the current at right angles to [100]", "r²SCAN": 23.0, "PBEsol": 23.8, "RPBE": 25.3}, {"member": "(110), with the current along [001]", "r²SCAN": 24.3, "PBEsol": 25.1, "RPBE": 26.6}, {"member": "(110), with the current at right angles to [001]", "r²SCAN": 24.2, "PBEsol": 25.4, "RPBE": 26.7}, {"member": "(111), with the current along [10-1]", "r²SCAN": 23.2, "PBEsol": 24.3, "RPBE": 25.7}, {"member": "(111), with the current at right angles to [10-1]", "r²SCAN": 23.2, "PBEsol": 24.3, "RPBE": 25.7}], "agreement": {"margin": 0.2, "all methods": {"on_each_member's_sign": {"agree": 6, "disagree": 0}, "on_each_pair's_order": {"agree": 8, "disagree": 0, "too_close_to_tell": 7}}, "PBEsol against r²SCAN": {"on_each_member's_sign": {"agree": 6, "disagree": 0}, "on_each_pair's_order": {"agree": 8, "disagree": 0, "too_close_to_tell": 7}, "mean_difference": 0.967, "mean_absolute_difference_as_percent_of_the_mean_size": 4.1, "mean_absolute_difference_in_changes_between_members_as_percent_of_their_mean_size": 31.7}, "RPBE against r²SCAN": {"on_each_member's_sign": {"agree": 6, "disagree": 0}, "on_each_pair's_order": {"agree": 8, "disagree": 0, "too_close_to_tell": 7}, "mean_difference": 2.4, "mean_absolute_difference_as_percent_of_the_mean_size": 10.2, "mean_absolute_difference_in_changes_between_members_as_percent_of_their_mean_size": 17.8}}}]}